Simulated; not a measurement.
{"series": "Crystals of Nb with 1 ligand bound by 5 C, 1 ligand bound by 7 C", "what_changes": "the ligands, or the crystal's form", "about": "These values are gathered from the members' own records, and the series may have further members that aren't given here. A pair of members is compared in the methods that have both. The methods disagree on it if two put it in opposite orders, each by more than any stated margin, and it's otherwise too close to tell if one is within that margin. Signs are counted likewise. A percentage is null where the mean size is within the margin. Agreement between methods doesn't show that they're right.", "quantities": [{"quantity": "the static energy of sublimation, in kJ/mol", "methods_and_checks": ["Plane-wave PAW DFT in VASP 6.6.1, at 520 eV, without spin–orbit coupling. rev-vdW-DF2 relaxed the crystal, with its cell and in its starting symmetry unless a mode at Γ proved clearly unstable, and the free molecule. r²SCAN-D4, r²SCAN+rVV10 and, in all but the dearest crystals, PBE0-D4 are single points on those structures. The compound is taken to stay this crystal and to evaporate whole: melting, other crystal forms, the loss of a ligand and decomposition weren't calculated, so a value doesn't show that it can be sublimed. In a check against measurements, rev-vdW-DF2 met our marks for enthalpies and temperatures, but missed our mark for changes between like compounds. They're mostly halides, carbonyls, cyclopentadienyls and β-diketonates, with no amide or alkoxide. Some vibrations, single points and gases' shapes were redone after its first scores. On 69 measured crystals the enthalpy's mean error was 13% in rev-vdW-DF2, 13% in r²SCAN-D4, 19% in r²SCAN+rVV10 and 11% in PBE0-D4, with biases of +8%, +3%, +17% and +3%. Part of that is the measurements', as two of one compound differ by 13% on average, in the 39 that have several. In rev-vdW-DF2 the change between 92 like pairs was off by 14 kJ/mol (81% of its mean size), with the right sign in 40 of the 53 changes of 10 kJ/mol or more. On 29, the kelvins at which a measured pressure is reached were off by 8%, 12%, 8% and 12%, in that order of methods, and the pressures by a mean 1.0, 1.6, 1.0 and 1.7 powers of ten. For the 16 metal-organics, hypothetical packings included, log10 of the calculated pressure over the measured one averaged +1.2, +1.9, +0.1 and +2.4, and 9 M(acac)3's entropies of sublimation were 12 to 20% too high, which r²SCAN+rVV10's high enthalpies offset. Hypothetical packings were off by 24% in 25 enthalpies and 15% in 6 temperatures, in rev-vdW-DF2. The worst temperature, ZrBr4's, was off by -44%."], "members": [{"member": "Nb(C7H7)(C5H4Me) (C7H7 is C1=CC=C[CH-]C=C1; C5H4Me is Cc1cc[cH-]c1) in P2_1/c, hypothetical, packed as its analogue in COD 4304127", "rev-vdW-DF2": 104.4, "r²SCAN-D4": 92.3, "r²SCAN+rVV10": 108.8, "PBE0-D4": 89.9}, {"member": "Nb(C5Me5)(C7H7) (C5Me5 is Cc1c(C)c(C)[c-](C)c1C; C7H7 is C1=CC=C[CH-]C=C1) in Pnma, hypothetical, packed as its analogue in COD 4304128", "rev-vdW-DF2": 112.6, "r²SCAN-D4": 99.8, "r²SCAN+rVV10": 118.7, "PBE0-D4": 94.0}], "agreement": {"margin": 2.0, "all methods": {"on_each_member's_sign": {"agree": 2, "disagree": 0}, "on_each_pair's_order": {"agree": 1, "disagree": 0}}, "r²SCAN-D4 against rev-vdW-DF2": {"on_each_member's_sign": {"agree": 2, "disagree": 0}, "on_each_pair's_order": {"agree": 1, "disagree": 0}, "mean_difference": -12.5, "mean_absolute_difference_as_percent_of_the_mean_size": 11.5, "mean_absolute_difference_in_changes_between_members_as_percent_of_their_mean_size": 8.5}, "r²SCAN+rVV10 against rev-vdW-DF2": {"on_each_member's_sign": {"agree": 2, "disagree": 0}, "on_each_pair's_order": {"agree": 1, "disagree": 0}, "mean_difference": 5.25, "mean_absolute_difference_as_percent_of_the_mean_size": 4.8, "mean_absolute_difference_in_changes_between_members_as_percent_of_their_mean_size": 20.7}, "PBE0-D4 against rev-vdW-DF2": {"on_each_member's_sign": {"agree": 2, "disagree": 0}, "on_each_pair's_order": {"agree": 1, "disagree": 0}, "mean_difference": -16.5, "mean_absolute_difference_as_percent_of_the_mean_size": 15.3, "mean_absolute_difference_in_changes_between_members_as_percent_of_their_mean_size": 50.0}}}]}